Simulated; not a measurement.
{"formula": "LaOCl", "space_group": "P4/nmm", "property": "formation and cohesive energy", "units": {"formation energy": "eV per atom", "cohesive energy": "eV per atom"}, "notes": ["The measured volume is a single paper's, mostly at room temperature, and other papers' can differ from it by 1 or 2%.", "These energies are for 0 K, without zero-point motion, and without spin–orbit coupling unless their method names it.", "The starting structure is a measured one from the Crystallography Open Database, with 6 atoms in the primitive cell.", "A method without structure_from relaxed the crystal itself. Its time sums all of its runs on this crystal, with any search of magnetic orders. A method with structure_from starts from that ground state, whose runs its time leaves out, and so does one with relaxed_again_from, which then relaxes the crystal by its own method. Runs on elements and free atoms, which many crystals share, are mostly left out too. Machines differ, so like runs' times can differ severalfold. K-points are counted before symmetry."], "calculated": {"the local density approximation": [{"method": "LDA", "program": "our DFT code", "notes": ["Its PAW files were made for PBE, and in tests two programs' LDA formation energies typically differed by 0.01 eV per atom, and by 0.02 in oxides."], "values": {"formation energy": -3.477}, "vCPU_hours": 0.026, "longest_run": "Our DFT code, LDA relaxation (6 atoms, 96 k-points, 5 steps): 5 s on 4 vCPUs (AMD EPYC)"}], "GGAs": [{"method": "BLYP", "program": "our DFT code", "values": {"formation energy": -3.261}, "vCPU_hours": 0.023, "longest_run": "Our DFT code, BLYP single point (6 atoms, 294 k-points): 6 s on 4 vCPUs (AMD EPYC)"}, {"method": "PBE", "program": "VASP 6.6.1", "values": {"formation energy": -3.172}}, {"method": "PBE", "program": "our DFT code", "values": {"formation energy": -3.171}, "vCPU_hours": 0.022, "longest_run": "Our DFT code, PBE single point with band energies (6 atoms, 72 k-points, bands at 66 k-points): 6 s on 4 vCPUs (AMD EPYC)"}, {"method": "PBEsol", "program": "our DFT code", "values": {"formation energy": -3.243}, "vCPU_hours": 0.027, "longest_run": "Our DFT code, PBEsol single point with band energies (6 atoms, 72 k-points, bands at 70 k-points): 8 s on 4 vCPUs (Intel Xeon)"}, {"method": "PBEsol", "program": "VASP 6.6.1", "values": {"formation energy": -3.248}}, {"method": "revPBE", "program": "our DFT code", "values": {"formation energy": -3.027}, "vCPU_hours": 0.026, "longest_run": "Our DFT code, revPBE single point with band energies (6 atoms, 72 k-points, bands at 3 k-points): 7 s on 4 vCPUs (Intel Xeon)"}, {"method": "RPBE", "program": "our DFT code", "values": {"formation energy": -3.023}, "vCPU_hours": 0.022, "longest_run": "Our DFT code, RPBE relaxation (6 atoms, 72 k-points, 8 steps): 6 s on 4 vCPUs (AMD EPYC)"}], "GGAs with dispersion forces": [{"method": "BEEF-vdW", "program": "VASP 6.6.1", "values": {"formation energy": -3.275}}, {"method": "optB86b-vdW", "program": "VASP 6.6.1", "values": {"formation energy": -3.413}}, {"method": "optB88-vdW", "program": "VASP 6.6.1", "values": {"formation energy": -3.487}}, {"method": "PBE+D3", "program": "our DFT code", "values": {"formation energy": -3.295}, "vCPU_hours": 0.021, "longest_run": "Our DFT code, PBE+D3 relaxation (6 atoms, 72 k-points, 6 steps): 4 s on 4 vCPUs (AMD EPYC)"}, {"method": "rev-vdW-DF2", "program": "VASP 6.6.1", "values": {"formation energy": -3.387}}, {"method": "revPBE+D3", "program": "our DFT code", "values": {"formation energy": -3.267}, "vCPU_hours": 0.021, "longest_run": "Our DFT code, revPBE+D3 relaxation (6 atoms, 72 k-points, 6 steps): 4 s on 4 vCPUs (AMD EPYC)"}, {"method": "rVV10", "program": "VASP 6.6.1", "values": {"formation energy": -3.414}}, {"method": "vdW-DF-cx", "program": "VASP 6.6.1", "values": {"formation energy": -3.353}}, {"method": "vdW-DF2", "program": "VASP 6.6.1", "values": {"formation energy": -3.529}}, {"method": "vdW-DF3-opt2", "program": "VASP 6.6.1", "values": {"formation energy": -3.421}}], "meta-GGAs": [{"method": "LAK", "program": "VASP 6.6.1", "values": {"formation energy": -3.563}, "notes_on_the_results": {"notes": ["Its formation energy is from double hcp La (space group P6_3/mmc, antiferromagnetic in LAK, unlike the real metal), O₂ molecules and Cl₂ molecules."]}}, {"method": "MS2", "program": "VASP 6.6.1", "values": {"formation energy": -3.317}}, {"method": "revTPSS", "program": "VASP 6.6.1", "notes": ["In our tests this functional took one or more elements, which it isn't run on, to energies that seem too low by over 0.1 eV per atom. A compound could do the same."], "values": {"formation energy": -3.23}}, {"method": "r²SCAN", "program": "our DFT code", "values": {"formation energy": -3.51, "cohesive energy": 6.2}, "vCPU_hours": 0.047, "longest_run": "Our DFT code, r²SCAN relaxation (6 atoms, 72 k-points, 6 steps): 10 s on 4 vCPUs (AMD EPYC)"}, {"method": "r²SCAN", "program": "VASP 6.6.1", "values": {"formation energy": -3.517, "cohesive energy": 6.19}}, {"method": "r²SCAN", "program": "ABINIT 10.8.3", "notes": ["With this program's PAW files, the formation energies of some oxides, nitrides and fluorides lay 0.04 to 0.07 eV per atom from another program's in tests."], "values": {"formation energy": -3.486}}, {"method": "r²SCAN+D3", "program": "our DFT code", "values": {"formation energy": -3.572}, "vCPU_hours": 0.028, "longest_run": "Our DFT code, r²SCAN+D3 relaxation (6 atoms, 72 k-points, 6 steps): 6 s on 4 vCPUs (AMD EPYC)"}, {"method": "r²SCAN+D4", "program": "our DFT code", "values": {"formation energy": -3.575}, "vCPU_hours": 0.024, "longest_run": "Our DFT code, r²SCAN+D4 single point (6 atoms, 384 k-points): 6 s on 4 vCPUs (AMD EPYC)"}, {"method": "r²SCAN+rVV10", "program": "our DFT code", "values": {"formation energy": -3.585, "cohesive energy": 6.38}, "vCPU_hours": 0.027, "longest_run": "Our DFT code, r²SCAN+rVV10 single point (6 atoms, 384 k-points): 8 s on 4 vCPUs (Intel Xeon)"}, {"method": "SCAN", "program": "VASP 6.6.1", "values": {"formation energy": -3.555}}], "hybrid functionals": [{"method": "B3LYP", "program": "our DFT code", "values": {"formation energy": -3.455}, "vCPU_hours": 0.19, "longest_run": "Our DFT code, B3LYP relaxation (6 atoms, 32 k-points, 6 steps): 21 s on 16 vCPUs (Intel Xeon)"}, {"method": "HSE06", "program": "our DFT code", "values": {"formation energy": -3.334}, "vCPU_hours": 0.14, "longest_run": "Our DFT code, HSE06 relaxation (6 atoms, 32 k-points, 4 steps): 14 s on 16 vCPUs (Intel Xeon)"}, {"method": "HSE06", "program": "VASP 6.6.1", "values": {"formation energy": -3.341}}, {"method": "HSE06+D3", "program": "our DFT code", "values": {"formation energy": -3.465}, "vCPU_hours": 0.17, "longest_run": "Our DFT code, HSE06+D3 relaxation (6 atoms, 32 k-points, 5 steps): 17 s on 16 vCPUs (AMD EPYC)"}, {"method": "HSEsol", "program": "our DFT code", "values": {"formation energy": -3.409}, "vCPU_hours": 0.36, "longest_run": "Our DFT code, HSEsol relaxation (6 atoms, 32 k-points, 6 steps): 55 s on 16 vCPUs (AMD EPYC)"}, {"method": "PBE0", "program": "our DFT code", "values": {"formation energy": -3.369}, "vCPU_hours": 0.17, "longest_run": "Our DFT code, PBE0 single point with band energies (6 atoms, 75 k-points, bands at 1 k-point): 18 s on 16 vCPUs (AMD EPYC)"}, {"method": "r²SCAN0", "program": "our DFT code", "values": {"formation energy": -3.6}, "vCPU_hours": 0.16, "longest_run": "Our DFT code, r²SCAN0 relaxation (6 atoms, 32 k-points, 5 steps): 16 s on 16 vCPUs (Intel Xeon)"}, {"method": "r²SCANh", "program": "our DFT code", "values": {"formation energy": -3.548}, "vCPU_hours": 0.17, "longest_run": "Our DFT code, r²SCANh relaxation (6 atoms, 32 k-points, 4 steps): 15 s on 16 vCPUs (Intel Xeon)"}]}, "without_a_value": [{"methods": ["AM05 in VASP"], "why": "It ran, and gave no value of this that we count. Its report says: Elemental O couldn't be calculated in AM05, so there is no formation energy."}, {"methods": ["r²SCAN-L in VASP"], "why": "Our set-up doesn't run it."}, {"methods": ["OFR2 in VASP"], "why": "Our set-up doesn't run it."}]}